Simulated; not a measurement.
{"material": "P6₃/mmc Ru(0001) on Pbcn W₂C(010)", "family": "joints between two conductors", "design": {"substrate": "W2C", "film": "Ru", "fit": 1}, "method": "One abrupt interface between two stoichiometric slabs in vacuum, at 0 K, with the film strained to the substrate. Indices are on the axes of each space group's standard setting. Each crystal was relaxed beforehand in r²SCAN+rVV10 in VASP. The learned potential PET-MAD ranked its faces and endings, and with D3 chose the arrangement, and but for magnetic metals and some other magnets set the film's thinning and inner displacements and each slab's far face, which DFT holds as they are. r²SCAN+rVV10 in our DFT code (PAW, 480 eV, dipole correction) relaxed up to 6 Å on each side of the interface, and the same atoms of each slab alone, for up to three pairs of endings. The values are those of the pair with the highest work of separation less the cost of its two cuts, which is the potential's less what the bare slabs gain in DFT.", "check_against_measurements": {"summary": "The works were compared with published values for 30 pairs. The 6 pairs of solid elements, whose values rest on estimated surface energies, were 0.27 J/m² off (root mean square), but the 24 of a metal on a carbide, nitride or boride, mostly measured as liquid drops and then raised by 28% (the median by which the solid metals' calculated surface energies exceed their liquids' measured surface tensions), were 1.3 J/m² too high on average, and their differences hardly beat predicting none (1.15 against 1.26 J/m²). The work functions of 41 faces, nearly all of elements, were 0.31 eV off, and 0.11 eV too low on average. Works between other compounds, and the distance, are unchecked. About a fifth of the library was added after this comparison: most of its magnets, ordered alloys and semimetals, every crystal of over 24 atoms, and those with Pr, Nd or a noble gas.", "properties": {"work of separation": {"bar": "missed, with an error in a change of 1.18 J/m², against a bar of 0.45 and 1.44 for predicting no change", "least_change_taken_as_resolved": "1.45 J/m²"}, "contact potential": {"bar": "missed, with an error in a change of 0.41 eV, against a bar of 0.30 and 0.82 for predicting no change", "least_change_taken_as_resolved": "0.45 eV"}}}, "warnings": ["Nothing tests how far the two crystals would react in time, or whether this interface could be grown. Other faces, endings or oxygen contents can give very different values."], "substrate": {"formula": "W2C", "space_group": "Pbcn", "lattice_lengths_A": [4.705, 6.063, 5.194], "face": "(010)", "cells_in_the_ending": 1, "outer_planes_before_relaxing": "W₂C, W₂C at 1.6 Å", "on_the_relaxed_bare_face": "each element's outermost atom lies at a depth of 0.0 Å for C and 0.3 Å for W", "bare_work_function_eV": 4.73}, "film": {"formula": "Ru", "space_group": "P6_3/mmc", "lattice_lengths_A": [2.699, 2.699, 4.267], "face": "(0001)", "cells_in_the_ending": 1, "outer_planes_before_relaxing": "Ru, Ru at 2.1 Å", "note": "The lattice lengths are the unstrained crystal's, and the bare levels the strained film's.", "bare_work_function_eV": 5.17}, "fit": "4 cells of Ru(0001) on 1 of W₂C(010), with [1-100] along [100], in 24.4 Å² and 48 atoms; the film is strained by +0.6% and −3.8% in the plane and +0.9% along its normal", "values": {"work_of_separation_J_per_m2": 5.52, "shortest_distance_across_A": 2.08, "contact_potential_eV": 0.43}, "standard_errors": {"work_of_separation_J_per_m2": 0.15, "contact_potential_eV": 0.15, "shortest_distance_across_A": 0.05}, "definitions": {"work_of_separation_J_per_m2": "The energy to part the interface into two relaxed slabs, with the film still strained.", "shortest_distance_across_A": "The shortest distance between an atom of the substrate and one of the film.", "contact_potential_eV": "The film's work function less the substrate's, on the bare faces that join.", "standard_errors": "Rough allowances for tied endings, a field in a slab, charge in r²SCAN's bands or a semimetal's gap on the k-mesh. They aren't statistical, and leave out the method's own error."}, "search": ["the learned potential PET-MAD, with D3's dispersion, relaxed 32 placings of 2 pairs of endings, and has a work of separation of 5.38 J/m² for this one", "W₂C ends, before relaxing and in one cell of its face, in W₂C, W₂C at 1.6 Å", "Ru ends, before relaxing and in one cell of its face, in Ru, Ru at 2.1 Å"], "other_endings": ["in the same DFT with W₂C ending in W₂C, W₂C at 1.5 Å, which ranks 0.30 J/m² behind: contact potential +0.74 eV and work of separation 5.22 J/m², with a bare work function of 4.43 eV for W₂C and Ru–C nearest across (its joined cell's furthest atom, of C, moved 0.23 Å)", "another pair of endings ties with the first, in this ranking or in the potential's alone, so its values could have come first"], "bonding": "shortest distance across 2.08 Å (Ru–C, the film's atom first); contacts within 1.17 times their covalent radii and 0.7 Å of both atoms' shortest: Ru–C 4.1 per nm² at 2.08 Å, Ru–W 20.5 per nm² at 2.58–3.22 Å", "structure": {"cell_A": [[4.705, 0.0, 0.0], [0.0, 5.194, 0.0], [0.0, 0.0, 38.4]], "symbols": "C W W W W C C W W W W C C W W W W C C W W W W C Ru Ru Ru Ru Ru Ru Ru Ru Ru Ru Ru Ru Ru Ru Ru Ru Ru Ru Ru Ru Ru Ru Ru Ru", "substrate_atoms": 24, "positions_from_the_learned_potential_A": [[2.35, 3.9, 7.45], [1.37, 2.19, 7.74], [3.34, 0.4, 7.74], [1.19, 4.77, 9.09], [3.51, 3.01, 9.09], [4.7, 1.29, 9.08], [4.7, 3.89, 10.59], [3.5, 0.43, 10.61], [1.2, 2.17, 10.61], [3.57, 3.02, 12.12], [1.14, 4.77, 12.12], [2.35, 1.3, 12.15], [2.35, 3.9, 13.61], [1.14, 2.18, 13.63], [3.56, 0.42, 13.62], [1.21, 4.77, 15.16], [3.5, 3.02, 15.16], [0.0, 1.3, 15.15], [4.7, 3.9, 16.7], [3.49, 0.41, 16.61], [1.2, 2.18, 16.63], [3.41, 3.02, 18.13], [1.29, 4.77, 18.14], [2.37, 1.29, 18.18], [3.29, 0.1, 30.95], [2.47, 1.4, 28.87], [3.27, 0.1, 26.71], [2.46, 1.4, 24.57], [3.26, 0.11, 22.44], [2.45, 1.38, 20.24], [3.29, 2.7, 30.95], [2.47, 4.0, 28.87], [3.27, 2.7, 26.71], [2.47, 4.0, 24.57], [3.29, 2.68, 22.41], [2.46, 4.01, 20.38], [0.94, 1.4, 30.95], [0.12, 2.7, 28.87], [0.92, 1.4, 26.71], [0.12, 2.7, 24.58], [0.93, 1.41, 22.41], [0.13, 2.71, 20.27], [0.94, 4.0, 30.95], [0.12, 0.1, 28.87], [0.92, 4.0, 26.71], [0.12, 0.11, 24.58], [0.9, 4.0, 22.43], [0.08, 0.12, 20.33]], "relaxed_positions_A": [[2.35, 3.9, 7.45], [1.37, 2.19, 7.74], [3.34, 0.4, 7.74], [1.19, 4.77, 9.09], [3.51, 3.01, 9.09], [4.7, 1.29, 9.08], [4.7, 3.89, 10.59], [3.5, 0.43, 10.61], [1.2, 2.17, 10.61], [3.57, 3.02, 12.12], [1.14, 4.77, 12.12], [2.35, 1.3, 12.15], [2.35, 3.9, 13.61], [1.16, 2.18, 13.64], [3.55, 0.42, 13.64], [1.2, 4.77, 15.16], [3.51, 3.02, 15.16], [0.0, 1.3, 15.15], [4.7, 3.9, 16.7], [3.52, 0.41, 16.63], [1.19, 2.19, 16.65], [3.42, 3.0, 18.15], [1.29, 4.77, 18.13], [2.37, 1.29, 18.19], [3.26, 0.1, 30.99], [2.44, 1.4, 28.91], [3.25, 0.1, 26.75], [2.45, 1.4, 24.6], [3.23, 0.1, 22.48], [2.42, 1.36, 20.27], [3.26, 2.7, 30.99], [2.44, 4.0, 28.91], [3.25, 2.7, 26.75], [2.46, 4.0, 24.58], [3.26, 2.69, 22.45], [2.44, 4.0, 20.39], [0.91, 1.4, 30.99], [0.09, 2.7, 28.91], [0.89, 1.4, 26.75], [0.1, 2.7, 24.6], [0.89, 1.39, 22.44], [0.12, 2.69, 20.29], [0.91, 4.0, 30.99], [0.09, 0.1, 28.91], [0.89, 4.0, 26.75], [0.1, 0.11, 24.59], [0.87, 3.99, 22.45], [0.07, 0.09, 20.35]], "largest_force_eV_per_A": 0.024}, "run_times": ["structure search with the learned potential PET-MAD and D3 (48 atoms): 93 s on 16 vCPUs (Intel Xeon).", "r²SCAN+rVV10 relaxation of a slab in our DFT code, 5 runs (24 to 48 atoms): 26 to 132 s each on 16 vCPUs (AMD EPYC, Intel Xeon).", "r²SCAN+rVV10 single point of a slab in our DFT code, 5 runs (24 to 48 atoms): 10 to 109 s each on 16 vCPUs (AMD EPYC)."]}